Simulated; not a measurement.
{"formula": "CaMg2S3", "space_group": "P-3m1", "property": "elastic stiffness", "method": {"name": "r²SCAN, from the stresses under strains of about 1% with the atoms relaxed, at 0 K", "program": "dft", "known_error": "In our tests of r²SCAN on semiconductors and insulators without moments, the bulk modulus was typically 6% from the measured one (167 crystals), and the shear modulus 4%, mostly too high (57)."}, "notes": ["The constants are the independent ones, in Voigt's notation, with x along a and y in the plane of a and b.", "The first three moduli are a polycrystal's, as Hill's means of Reuss's and Voigt's bounds, and they give the sound speeds and the Debye temperature. The hydrostatic bulk modulus is a single crystal's, in the limit of zero pressure. The minimum conductivity is Cahill's estimate of what vibrations alone would carry in the same solid fully disordered, at high temperature, and isn't the crystal's.", "An elastically stable crystal can still have unstable vibrations.", "The remaining notes are on the crystal's structure and ground state.", "The gap in r²SCAN is typically 20 to 30% too narrow, by our tests."], "structure": {"cell": {"a": 3.796, "c": 9.31}, "sites": [["Ca", "1a", 0, 0, 0], ["Mg", "2d", "1/3", "2/3", 0.3408], ["S", "1b", 0, 0, 0.5], ["S", "2d", "1/3", "2/3", 0.815]], "relaxed_in": "r²SCAN", "starting_structure": "a calculated one from the Open Quantum Materials Database"}, "values": {"bulk_modulus_GPa": 72.7, "shear_modulus_GPa": 48.8, "young_modulus_GPa": 120, "poisson_ratio": 0.23, "elastically_stable": true, "elastic_constants_GPa": {"C11": 135, "C12": 41.7, "C13": 39.8, "C33": 141, "C44": 50.2, "C14": -0.6}, "density_g_per_cm3": 2.64, "hydrostatic_bulk_modulus_GPa": 72.7, "bulk_modulus_bounds_GPa": [72.7, 72.7], "shear_modulus_bounds_GPa": [48.7, 48.8], "universal_anisotropy_index": 0.01, "bulk_over_shear_modulus": 1.49, "young_moduli_along_x_y_z_GPa": [116, 116, 123], "linear_compressibilities_along_x_y_z_per_TPa": [4.65, 4.65, 4.46], "longitudinal_sound_speed_km_per_s": 7.22, "transverse_sound_speed_km_per_s": 4.3, "mean_sound_speed_km_per_s": 4.76, "debye_temperature_K": 527, "minimum_lattice_thermal_conductivity_W_per_m_K": 1.2}, "ground_state": {"method": "r²SCAN", "program": "dft", "energy_above_hull_meV_per_atom": 28, "magnetic_order": "none"}, "run_times": {"this_property": ["r²SCAN relaxation in a fixed cell for the elastic constants, 4 runs (6 atoms, 243 k-points, 3 steps): 6 to 9 s each on 16 vCPUs (AMD EPYC), summing to 30 s."]}}